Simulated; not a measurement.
{"title": "SiCl₄(g) → SiCl₃* + Cl*, at two neighbouring atoms of a step's edge (bare Si and bare Si) on otherwise H-covered Si(001)-2×1 with unrebonded SB steps", "sort": "dissociative adsorption", "process": "epitaxy on Si from the vapour, or its doping, pretreatment or contamination", "equation": "SiCl₄(g) → SiCl₃* + Cl*", "surface": "H-covered Si(001)-2×1 with unrebonded SB steps: a strip of the top layer, three dimers long, that repeats every eight surface spacings. The steps cross its dimer rows, and each atom of their edges keeps a dangling bond. Each dangling bond bears H, except at the reacting site. The site is two neighbouring atoms of a step's edge (Si and Si), which are bare. What it costs to uncover a site isn't counted. In the equation, * marks a group on the surface.", "molecules": ["silicon tetrachloride"], "series": [{"series": "dissociative adsorption, as the face changes (reaction: SiCl₄(g) → SiCl₃* + Cl*; crystal: Si; cover of the other sites: H)", "what_changes": "the face", "here": "(001)-2×1 with unrebonded SB steps, at two neighbouring atoms of a step's edge (bare Si and bare Si)"}, {"series": "dissociative adsorption, as the reaction changes (crystal: Si; face: (001)-2×1 with unrebonded SB steps; cover of the other sites: H; at two neighbouring atoms of a step's edge (bare Si and bare Si))", "what_changes": "the reaction", "here": "SiCl₄(g) → SiCl₃* + Cl*"}], "method": {"slab": "The slab has 7 atomic layers, and was built at the bulk's r²SCAN+rVV10 lattice constants. Its lowest two layers are held, as is the underside's ending of H. The top's reconstruction and cover were chosen, and weren't tested against others. For this record DFT relaxed all but the 128 held atoms of the slab's 302 (Si₂₀₄H₉₈), in a periodic cell of 15.37 by 30.75 Å at 90° (4.73 nm²) that is 27.5 Å high.", "dft": "Plane-wave PAW DFT in our DFT code, with a cutoff of 510 eV (around which the plane waves fade out), the single k-point (0.25, 0.25), Gaussian smearing of 0.02 eV and a dipole correction. Each gas is one molecule in a box, at the same cutoff. Structures were converged on r²SCAN+rVV10's own forces, to 0.03 eV/Å unless a doubt says otherwise, by our optimiser, in which a learned potential only chooses the next point. Each energy is then a single point with a search for lower electronic states, magnetic ones included. The values in HSE06-D3(BJ), rev-vdW-DF2 and RPBE are such single points on r²SCAN+rVV10's structures, and not those methods' own minima or saddles. RPBE has no dispersion term, so can put a state that dispersion binds, as it does a large adsorbed molecule, far too high.", "search": "Paths were searched with the potential PET-MAD (PET-MAD-S 1.6, learned from r²SCAN without spin), with D3(BJ) added. From 2 choices of reacting atoms it relaxed 95 poses with the bonds half made, tried to climb from 1 of them to saddles, and drove the bonds from 10 other starts, and found 10 paths, repeats included. DFT puts this surface lowest with parallel spins on its two bare atoms, but the potential knows no spin and searched on the closed shell's structure, so a radical's route could have been missed. One of the lowest paths was then tried in DFT. Each saddle has a negative curvature in DFT, and was followed down on both sides. A lower path, or another reaction altogether, may exist. Any barrier between the gas and the path's start wasn't searched for in DFT.", "zero_point_terms": "They are harmonic, from the vibrations of 14 atoms at and around the reacting bonds, with all the others held. Each is for r²SCAN+rVV10's own states, and needn't suit a method whose value is between others.", "warnings": "The optimiser's points go through the program's interface for dynamics, which can warn of a trajectory's energy whenever the search jumps to an unrelated structure. A real change of electronic state at a given structure shows against its single point, and is then listed as a doubt."}, "known_errors": ["This sort of step missed our check against measurements. Against 3 measured activation energies of hydrides' and HCl's sticking on Si(001) and Ge(001), with zero-point terms added and the lowest of our mechanisms for each, r²SCAN+rVV10 was off by 0.33 eV on average (98% of their mean size), and too low in each. On the same structures the error was 0.26 eV (77%) in HSE06-D3(BJ), 0.21 eV (62%) in rev-vdW-DF2, 0.19 eV (57%) in RPBE. An apparent activation energy of sticking is only a rough measure of the saddle's energy from the gas.", "In 94 random steps of this kind, a second search with two to four times the tries found a path more than 0.1 eV lower, or one with no barrier, in 6, where barriers averaged 1.0 eV. Six slower ones hadn't ended, and neither search can find a mechanism that wasn't among its routes.", "On our structures, mostly of non-metals, VASP's single points repeated 133 of r²SCAN+rVV10's barriers to 0.008 eV on average (1% of their mean size), and 159 reaction energies to 0.012 eV (1%). A finer k-mesh moved such values by under 0.01 eV on average (under 1%), and by 0.17 eV at most.", "Energies are electronic ones, extrapolated to no smearing, with no zero-point, thermal or entropy terms and no spin–orbit coupling. They hold for this slab and coverage, and the slab's size wasn't varied for this case."], "doubts": ["Some of these results are doubtful; see the notes after them."], "reacting_bonds": {"site_and_mechanism": "SiCl₃ goes to a surface Si atom and Cl to the other", "bonds_to_form": ["Si303–Si27", "Cl304–Si28"], "bonds_to_break": ["Si303–Cl304"]}, "outcome": "One saddle was found on the path.", "values": [{"quantity": "barrier", "definition": "The energy of the saddle less that of the path's start.", "eV": {"r²SCAN+rVV10": 0.96, "HSE06-D3(BJ)": 0.82, "rev-vdW-DF2": 0.65, "RPBE": 1.14}, "agreement": "The slab's 3 methods with dispersion span 0.31 eV, or 32% of r²SCAN+rVV10's value.", "zero_point_term_to_add_eV": {"r²SCAN+rVV10": -0.02}}, {"quantity": "saddle's energy from the gas", "definition": "The energy of the saddle less that of the reactants apart. It's negative where the saddle lies below the gas's level.", "eV": {"r²SCAN+rVV10": 0.59, "HSE06-D3(BJ)": 0.28, "rev-vdW-DF2": 0.28, "RPBE": 1.39}, "agreement": "The slab's 3 methods with dispersion agree on the sign, and span 0.31 eV, or 53% of r²SCAN+rVV10's value. RPBE, without dispersion, has the same sign as r²SCAN+rVV10.", "zero_point_term_to_add_eV": {"r²SCAN+rVV10": -0.01}}, {"quantity": "reverse barrier", "definition": "The energy of the saddle less that of the path's end.", "eV": {"r²SCAN+rVV10": 2.75, "HSE06-D3(BJ)": 2.77, "rev-vdW-DF2": 2.52, "RPBE": 2.37}, "agreement": "The slab's 3 methods with dispersion span 0.25 eV, or 9% of r²SCAN+rVV10's value.", "zero_point_term_to_add_eV": {"r²SCAN+rVV10": -0.04}}, {"quantity": "largest rise", "definition": "Each method's own largest rise from one state to a later one, between the reactants and the products, among the states that it calculated. In r²SCAN+rVV10 it's from the path's start to the saddle.", "eV": {"r²SCAN+rVV10": 0.96, "HSE06-D3(BJ)": 0.82, "rev-vdW-DF2": 0.65, "RPBE": 1.39}, "agreement": "The slab's 3 methods with dispersion span 0.31 eV, or 32% of r²SCAN+rVV10's value.", "zero_point_term_to_add_eV": {"r²SCAN+rVV10": -0.02}}, {"quantity": "adsorption energy", "definition": "The energy of the path's start less that of the reactants apart. It's negative where the gas binds, before it reacts. Only places near the reacting sites were searched.", "eV": {"r²SCAN+rVV10": -0.37, "HSE06-D3(BJ)": -0.54, "rev-vdW-DF2": -0.38, "RPBE": 0.25}, "agreement": "The slab's 3 methods with dispersion agree on the sign, and span 0.17 eV, or 46% of r²SCAN+rVV10's value. RPBE, without dispersion, has the opposite sign to r²SCAN+rVV10.", "zero_point_term_to_add_eV": {"r²SCAN+rVV10": 0.01}}, {"quantity": "reaction energy", "definition": "The energy of the path's end less that of the reactants apart. It's negative where the step releases energy. The product is the minimum in which this path ends, and may not be the lowest.", "eV": {"r²SCAN+rVV10": -2.15, "HSE06-D3(BJ)": -2.49, "rev-vdW-DF2": -2.24, "RPBE": -0.99}, "agreement": "The slab's 3 methods with dispersion agree on the sign, and span 0.34 eV, or 16% of r²SCAN+rVV10's value. RPBE, without dispersion, has the same sign as r²SCAN+rVV10.", "zero_point_term_to_add_eV": {"r²SCAN+rVV10": 0.03}}], "rate_constants": {"about": "log₁₀ of rates in s⁻¹ over one saddle at one site, by harmonic transition-state theory. Each takes its method's energies, and r²SCAN+rVV10's quantum vibrations of the atoms that the zero-point terms cover, with those under 50 cm⁻¹ raised to that. The spread is that of the methods with dispersion. It isn't the whole error, since tunnelling, other paths, anharmonic motion and the other atoms' entropy are left out. None is given where a barrier is too low for the theory, or from a molecule that the method binds by under 3kT. They haven't been checked against measurements, and aren't rates of growth or etching.", "tables": [{"of": "From the gas over the saddle. It's for a free site and an ideal gas at 1 Torr, and holds while adsorbed molecules mostly desorb again. None is given where they would mostly fill the site.", "rates": [{"celsius": 400, "log10_per_second": {"r²SCAN+rVV10": -3.1, "HSE06-D3(BJ)": -0.8, "rev-vdW-DF2": -0.7, "RPBE": -9.0}, "spread_in_decades": 2.4}, {"celsius": 600, "log10_per_second": {"r²SCAN+rVV10": -1.9, "HSE06-D3(BJ)": -0.1, "rev-vdW-DF2": 0.0, "RPBE": -6.4}, "spread_in_decades": 1.9}, {"celsius": 800, "log10_per_second": {"r²SCAN+rVV10": -1.1, "HSE06-D3(BJ)": 0.4, "rev-vdW-DF2": 0.4, "RPBE": -4.8}, "spread_in_decades": 1.5}, {"celsius": 1000, "log10_per_second": {"r²SCAN+rVV10": -0.5, "HSE06-D3(BJ)": 0.8, "rev-vdW-DF2": 0.8, "RPBE": -3.6}, "spread_in_decades": 1.3}]}, {"of": "From the path's start over the saddle. The molecule can desorb instead, so this doesn't rank gases by how readily they react.", "rates": [{"celsius": 400, "log10_per_second": {"r²SCAN+rVV10": 5.3, "HSE06-D3(BJ)": 6.3, "rev-vdW-DF2": 7.6, "RPBE": null}, "spread_in_decades": 2.3}, {"celsius": 600, "log10_per_second": {"r²SCAN+rVV10": 6.9, "HSE06-D3(BJ)": 7.7, "rev-vdW-DF2": 8.7, "RPBE": null}, "spread_in_decades": 1.8}, {"celsius": 800, "log10_per_second": {"r²SCAN+rVV10": 7.9, "HSE06-D3(BJ)": 8.6, "rev-vdW-DF2": 9.4, "RPBE": null}, "spread_in_decades": 1.5}, {"celsius": 1000, "log10_per_second": {"r²SCAN+rVV10": 8.6, "HSE06-D3(BJ)": 9.2, "rev-vdW-DF2": 9.9, "RPBE": null}, "spread_in_decades": 1.3}]}, {"of": "Backwards from the path's end over the saddle.", "rates": [{"celsius": 400, "log10_per_second": {"r²SCAN+rVV10": -7.2, "HSE06-D3(BJ)": -7.4, "rev-vdW-DF2": -5.5, "RPBE": -4.4}, "spread_in_decades": 1.9}, {"celsius": 600, "log10_per_second": {"r²SCAN+rVV10": -2.5, "HSE06-D3(BJ)": -2.6, "rev-vdW-DF2": -1.2, "RPBE": -0.4}, "spread_in_decades": 1.4}, {"celsius": 800, "log10_per_second": {"r²SCAN+rVV10": 0.4, "HSE06-D3(BJ)": 0.3, "rev-vdW-DF2": 1.5, "RPBE": 2.2}, "spread_in_decades": 1.2}, {"celsius": 1000, "log10_per_second": {"r²SCAN+rVV10": 2.5, "HSE06-D3(BJ)": 2.4, "rev-vdW-DF2": 3.4, "RPBE": 3.9}, "spread_in_decades": 1.0}]}]}, "states": {"about": "All of these are r²SCAN+rVV10's, unless a key names another method. An atom's number is its place in the cell, and a bonded neighbour is any atom within about 1.3 times the sum of the covalent radii, which at a saddle can be a mere contact. Energies count from the surface before the step, with any arriving gas far away. An imaginary wavenumber is from DFT's curvature along a direction that the optimiser's model gave, so its size is a lower limit. Stiff vibrations are the harmonic ones above 1300 cm⁻¹, of the atoms around the reacting bonds alone. Bader's charges are left out where their basins were doubtful, and on a slab with covalent bonds between like atoms, where their signs can mislead. Löwdin's are on another scale, and are too positive by the electrons that their orbitals miss, as their mean shows. Atoms' moments are Hirshfeld's. A slab's gap and edges are those of the whole thin slab at its k-points, surface states and underside included, so they aren't the material's own. Those points omit Γ, so they can overstate even the slab's gap, and serve only to compare states. Where a molecule has no bound empty level, its LUMO is a state of its box. The dipole is the whole cell's, and is positive where its positive end is on top.", "in_order": [{"state": "the surface before the step", "is": "a minimum", "stiff_vibrations_per_cm": [2158, 2165], "bonded_neighbours_Å": {"Si27": "Si59 2.32, Si3 2.34, Si58 2.35", "Si28": "Si59 2.32, Si4 2.34, Si60 2.35"}, "loewdin_charges_e": {"Si27": 0.01, "Si28": 0.01, "mean of all atoms": 0.04}, "moments_muB": {"cell": -2.0, "Si27": -0.59, "Si28": -0.59}, "gap_eV": {"r²SCAN+rVV10": 1.11, "HSE06-D3(BJ)": 1.45}, "band_edges_from_the_vacuum_eV": {"r²SCAN+rVV10": {"highest_filled": -5.06, "lowest_empty": -3.95}, "HSE06-D3(BJ)": {"highest_filled": -5.25, "lowest_empty": -3.8}}, "dipole_e_Å": 0.43}, {"state": "the arriving gas", "is": "a molecule of SiCl₄", "lengths_Å": {"Si303–Cl304": 2.02}, "bonded_neighbours_Å": {"Si303": "Cl304 2.02, Cl305 2.02, Cl306 2.02, Cl307 2.02", "Cl304": "Si303 2.02"}, "loewdin_charges_e": {"Si303": 1.19, "Cl304": -0.2, "mean of all atoms": 0.08}, "homo_lumo_gap_eV": {"r²SCAN+rVV10": 7.08, "HSE06-D3(BJ)": 7.89}}, {"state": "the path's start", "is": "a minimum", "energy_eV": -0.37, "lengths_Å": {"Si303–Si27": 4.4, "Cl304–Si28": 3.75, "Si303–Cl304": 2.03}, "stiff_vibrations_per_cm": [2152, 2161], "bonded_neighbours_Å": {"Si27": "Si59 2.32, Si3 2.34, Si58 2.34", "Si28": "Si59 2.33, Si4 2.34, Si60 2.35", "Si303": "Cl307 2.02, Cl305 2.02, Cl306 2.03, Cl304 2.03", "Cl304": "Si303 2.03"}, "loewdin_charges_e": {"Si27": 0.01, "Si28": 0.01, "Si303": 1.17, "Cl304": -0.19, "mean of all atoms": 0.04}, "moments_muB": {"cell": -2.0, "Si28": -0.58, "Si27": -0.56}, "gap_eV": {"r²SCAN+rVV10": 1.05, "HSE06-D3(BJ)": 1.39}, "dipole_e_Å": 0.47}, {"state": "the saddle", "is": "a saddle", "energy_eV": 0.59, "lengths_Å": {"Si303–Si27": 3.08, "Cl304–Si28": 3.58, "Si303–Cl304": 2.09}, "angles_deg": {"Cl304–Si303–Si27": 77, "Si303–Cl304–Si28": 126}, "imaginary_wavenumber_per_cm": 130, "stiff_vibrations_per_cm": [2174, 2188], "bonded_neighbours_Å": {"Si27": "Si59 2.35, Si3 2.37, Si58 2.39", "Si28": "Si59 2.29, Si4 2.33, Si60 2.34", "Si303": "Cl305 2.04, Cl306 2.07, Cl307 2.08, Cl304 2.09", "Cl304": "Si303 2.09"}, "loewdin_charges_e": {"Si27": -0.18, "Si28": 0.23, "Si303": 1.07, "Cl304": -0.21, "mean of all atoms": 0.04}, "gap_eV": {"r²SCAN+rVV10": 0.42, "HSE06-D3(BJ)": 0.77}, "dipole_e_Å": -0.04}, {"state": "the path's end", "is": "a minimum", "energy_eV": -2.15, "lengths_Å": {"Si303–Si27": 2.36, "Cl304–Si28": 2.09, "Si303–Cl304": 4.69}, "stiff_vibrations_per_cm": [2168, 2204], "bonded_neighbours_Å": {"Si27": "Si303 2.36, Si3 2.37, Si58 2.38, Si59 2.39", "Si28": "Cl304 2.09, Si59 2.35, Si4 2.35, Si60 2.36", "Si303": "Cl307 2.04, Cl306 2.05, Cl305 2.06, Si27 2.36", "Cl304": "Si28 2.09"}, "loewdin_charges_e": {"Si27": -0.03, "Si28": 0.36, "Si303": 0.9, "Cl304": -0.24, "mean of all atoms": 0.04}, "gap_eV": {"r²SCAN+rVV10": 1.97, "HSE06-D3(BJ)": 2.42}, "dipole_e_Å": 0.17}]}, "structures": {"about": "Positions in Å of the reacting groups and the atoms that hold them, with the vacuum along +z. The slab is periodic in its plane, so two bonded atoms may be printed a cell apart. The minima and saddles are r²SCAN+rVV10's.", "the path's start": "Si3 8.40 15.37 15.00; Si4 10.81 15.38 15.01; Si27 7.76 13.54 13.71; Si28 11.46 13.52 13.73; Si58 5.76 13.48 12.49; Si59 9.62 13.37 12.33; Si60 13.46 13.48 12.50; Si303 7.90 11.47 17.59; Cl304 9.51 11.74 16.39; Cl305 8.02 12.74 19.15; Cl306 6.19 11.83 16.56; Cl307 7.88 9.56 18.25", "the saddle": "Si3 8.33 15.43 14.94; Si4 10.74 15.46 14.98; Si27 7.71 13.33 14.02; Si28 11.40 13.81 13.48; Si58 5.82 13.48 12.58; Si59 9.43 13.34 12.41; Si60 13.48 13.45 12.48; Si303 8.00 11.65 16.58; Cl304 9.88 11.45 15.69; Cl305 8.06 13.30 17.78; Cl306 6.02 11.31 16.04; Cl307 8.20 10.05 17.89", "the path's end": "Si3 8.47 15.53 14.98; Si4 10.86 15.48 14.97; Si27 7.70 13.57 13.89; Si28 11.50 13.57 13.77; Si58 5.74 13.50 12.54; Si59 9.58 13.32 12.45; Si60 13.46 13.50 12.46; Si303 7.13 12.50 15.93; Cl304 11.73 12.00 15.13; Cl305 5.93 13.86 16.91; Cl306 5.94 10.84 15.94; Cl307 8.76 12.14 17.10"}, "notes_on_the_results": {"doubts": ["The total spin changes between the path's start and the saddle. The crossing between the spin states wasn't calculated, and may lie higher or slow the step."]}, "run_times": ["relaxations with the learned potential PET-MAD and D3(BJ) (302 atoms): 51 s on 8 vCPUs (AMD EPYC).", "r²SCAN+rVV10 relaxation in our DFT code, with the learned potential PET-MAD choosing the steps, 2 runs (302 atoms): 612 to 679 s each on 16 vCPUs (AMD EPYC).", "a run of our DFT code that needed more memory (302 atoms): 257 s on 16 vCPUs (AMD EPYC).", "r²SCAN+rVV10 single point in our DFT code, with a search for lower electronic states, 8 runs (302 to 307 atoms): 432 to 1,033 s each on 32 vCPUs (AMD EPYC, Intel Xeon).", "r²SCAN+rVV10 single point in our DFT code, with a search for lower electronic states (302 atoms): 1,069 s on 16 vCPUs (AMD EPYC).", "search for the step's paths with the learned potential PET-MAD and D3(BJ) (307 atoms): 2,485 s on 16 vCPUs (AMD EPYC).", "r²SCAN+rVV10 relaxation in our DFT code, with the learned potential PET-MAD choosing the steps, 4 runs (302 to 307 atoms): 412 to 847 s each on 32 vCPUs (AMD EPYC, Intel Xeon).", "r²SCAN+rVV10 relaxation of a molecule in our DFT code, with the learned potential PET-MAD choosing the steps (5 atoms): 13 s on 8 vCPUs (AMD EPYC).", "r²SCAN+rVV10 single point of a molecule in our DFT code, with a search for lower electronic states (5 atoms): 20 s on 8 vCPUs (AMD EPYC).", "r²SCAN+rVV10 search for saddles and their ends in our DFT code, with the learned potential PET-MAD choosing the steps (307 atoms): 4,294 s on 32 vCPUs (Intel Xeon).", "rev-vdW-DF2 single point of a molecule in our DFT code, with a search for lower electronic states (5 atoms): 12 s on 8 vCPUs (AMD EPYC).", "RPBE single point of a molecule in our DFT code, with a search for lower electronic states (5 atoms): 16 s on 8 vCPUs (Intel Xeon).", "HSE06-D3(BJ) single point of a molecule in our DFT code, with a search for lower electronic states (5 atoms): 14 s on 8 vCPUs (AMD EPYC).", "rev-vdW-DF2 single point in our DFT code, with a search for lower electronic states (302 atoms): 526 s on 32 vCPUs (AMD EPYC).", "RPBE single point in our DFT code, with a search for lower electronic states (302 atoms): 393 s on 32 vCPUs (Intel Xeon).", "HSE06-D3(BJ) single point in our DFT code, with a search for lower electronic states (302 atoms): 43 s on one H200.", "rev-vdW-DF2 single points on 3 structures in our DFT code, with a search for lower electronic states (307 atoms): 898 s on 32 vCPUs (AMD EPYC).", "RPBE single points on 3 structures in our DFT code, with a search for lower electronic states (307 atoms): 1,070 s on 32 vCPUs (AMD EPYC).", "HSE06-D3(BJ) single points on 3 structures in our DFT code, with a search for lower electronic states (307 atoms): 151 s on one H200.", "r²SCAN+rVV10 force constants by finite differences in our DFT code, 2 runs (307 atoms): 3,954 to 4,207 s each on 16 vCPUs (AMD EPYC).", "r²SCAN+rVV10 force constants by finite differences in our DFT code (5 atoms): 76 s on 8 vCPUs (AMD EPYC).", "r²SCAN+rVV10 force constants by finite differences in our DFT code, 2 runs (302 to 307 atoms): 2,701 to 4,612 s each on 32 vCPUs (AMD EPYC)."]}